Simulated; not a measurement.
{"formula": "ZrCoRuSi2", "space_group": "I-4m2", "property": "plasma frequency and Fermi velocity", "method": {"name": "r²SCAN", "program": "The DFT code and BoltzTraP2 26.3.1", "known_error": "In our tests on 28 metals, its plasma frequencies missed the measured ones by 13% in the median and were mostly too high, most of all in the magnets Fe and FeSn, at 1.7 and 2.6 times the measured."}, "notes": ["BoltzTraP2 interpolated the bands from 264 irreducible k-points. The sums over the Fermi surface are at 300 K, without spin–orbit coupling. The plasma frequency is Drude's, unscreened. All electrons are taken to have one mean free path λ, which isn't calculated. Correlations that make electrons heavier are left out.", "The remaining notes are on the crystal's structure and ground state.", "r²SCAN puts the magnetic metals Cr, Fe and Co too low in energy beside many of their compounds, so one that has been made can seem unstable, most of all where that element is among its competing phases."], "values": {"plasma_frequency_eV": 4.44, "rms_fermi_velocity_1e5_m_per_s": 5.22, "resistivity_times_mean_free_path_1e-16_ohm_m2": 13.9, "lowest_plasma_frequency_eV": 3.81, "highest_plasma_frequency_eV": 5.48, "resistivity_times_mean_free_path_along_best_axis_1e-16_ohm_m2": 9.98, "resistivity_times_mean_free_path_along_worst_axis_1e-16_ohm_m2": 17.2}, "structure": {"cell": {"a": 3.885, "c": 9.571}, "sites": [["Zr", "2a", 0, 0, 0], ["Co", "2c", 0, 0.5, 0.25], ["Ru", "2d", 0, 0.5, 0.75], ["Si", "4e", 0, 0, 0.3768]], "relaxed_in": "r²SCAN", "starting_structure": "a calculated one from the Alexandria database"}, "ground_state": {"method": "r²SCAN", "program": "dft", "energy_above_hull_meV_per_atom": 32, "magnetic_order": "none"}, "notes_on_the_results": {"notes": ["The plasma frequency is 3.81 eV in the ab plane and 5.48 along c, with a root mean square of 4.44. On their own k-mesh, these sums have 0.40 states per eV and atom at the Fermi level.", "The resistivity times λ is 17.2 × 10⁻¹⁶ Ω m² in the ab plane and 9.98 along c, with a harmonic mean of 13.9."]}, "run_times": {"this_property": ["r²SCAN single point with band energies, 3 runs (5 atoms, 576 k-points): from 12 s (bands at 100 k-points) to 22 s (bands at 320 k-points) on 4 vCPUs (AMD EPYC), summing to 47 s.", "BoltzTraP2, band interpolation and Boltzmann transport, 2 runs (5 atoms): 7 s (5 bands, 264 irreducible k-points) and 9 s (6 bands, 100 irreducible k-points) on 4 vCPUs (AMD EPYC).", "Together these used 4.2 vCPU-minutes."]}}